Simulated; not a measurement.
{"material": "amorphous SiO₂/largely crystalline HfO₂ with an oxide layer of 50% Ag and 50% Ge", "family": "dipole layers between amorphous silica and largely crystalline hafnia", "design": {"dopant": "Ag", "codopant": "Ge", "share": 50}, "added_cations_1e14_per_cm2": {"Ag": 3.63, "Ge": 3.63}, "method": "Learned potentials made this structure. NEP89 quenched the two films, and PET-MAD relaxed them, and then, with every mass set to 25 u, melted the middle of the stack at 5000 K, held it at 3200 K for 4.5 ps, cooled it to 1400 K in 9 ps and then to 100 K, and relaxed it. r²SCAN at 500 eV (PAW, Γ point, dipole correction) then relaxed it for up to 12 steps, towards 0.12 eV/Å. Atoms tagged 0 stayed where the potentials put them, and those tagged 2 moved as one body. The undoped stacks' and crystalline oxides' values were calculated beforehand in the DFT code, with the same PAW files. A threshold shift is the vacuum step of a blank, which is the same stack with a layer of HfO₂, less this stack's.", "check_against_measurements": "This method missed its check: for six elements, differences between mean shifts were 0.32 V off, where 0.25 was allowed and predicting no change gives 0.44. That supports a large change's direction, and not its size. The other quantities are unchecked. No measured shift was compared for Ag. No measured shift was compared for Ge.", "limits": "There is no silicon channel, gate metal or fixed charge, and the layer was put at the interface by hand. The potentials have no explicit long-range electrostatics. PET-MAD's energies favour large dipoles more than r²SCAN's do, so it probably exaggerates differences between layers. The slab's free faces can set its gap. The melt's height is fixed by an assumed volume for each oxide, which the added thickness mostly repeats.", "note": "This is one small glass. Its step scatters from glass to glass by 0.6 to 1.2 V, depending on the layer, so only the mean of many is a prediction. A state's shares are as the DFT code divides it among the atoms, and another division would give other shares.", "zero_of_the_shifts": "The blank only adds HfO₂ to HfO₂, which should shift nothing, yet its vacuum step lies 0.26 ± 0.05 V from that of the stack with no layer, for an unknown cause. So the zero of these shifts is unsure by about that much, and those from the blank were mostly more negative than the measured ones.", "threshold_shift_of_all_cells_V": {"mean": -0.768, "standard_error": 0.079, "cells": 123, "mean_from_the_stack_with_no_layer": -0.512}, "r2SCAN": {"vacuum_step_hafnia_less_silica_eV": -1.313, "slab_gap_eV": 2.735, "highest_filled_state_shares": {"O": 0.39, "Si": 0.0, "Hf": 0.02, "Ge": 0.01, "Ag": 0.58}, "lowest_empty_state_shares": {"O": 0.42, "Si": 0.0, "Hf": 0.08, "Ge": 0.03, "Ag": 0.46}, "threshold_shift_V": 0.084, "largest_force_left_eV_per_angstrom": 0.378, "dopants": {"Ag": {"effective_coordination_number": 2.74, "oxygen_bond_angstrom": 2.284, "share_of_its_oxygens_on_Si": 0.11, "share_of_its_oxygens_on_Hf": 0.78}, "Ge": {"effective_coordination_number": 3.92, "oxygen_bond_angstrom": 1.769, "share_of_its_oxygens_on_Si": 0.07, "share_of_its_oxygens_on_Hf": 0.71}}, "Si_O_Si_bridges": 47, "oxygens_on_one_Si": 2, "O_O_bonds": 0}, "structure_from_the_learned_potentials": {"cell_angstrom": [10.5, 10.5, 29.0], "elements": "O Si O O Si Si O O O O O Si O Si O Si O O Si O O O O Si Si O Si O Si O Si O O O Si Si O O Si O O O Si O Si O Si Si Si O O O Si Si O O O Si O O O O O O O Si O O O O O O O O O Hf Hf O O O O O O O O Hf O O O O O O O Hf O O O O O O Hf Hf O O O O Hf O Hf Hf O O O Hf Hf O O O O Hf O O O Hf O Hf O O O Hf Hf Hf O Hf O Hf O Hf Hf Hf Hf O O Hf O Ge O O O Ge O O O O Ag O Ag Ge Ge O Ag Ag", "tags": "100000110010011000101101101111001010101110010001001100001110001000001010212211122222122112221212211112211111122111121221112122222222221111221111111111111111111111", "positions_angstrom": [[8.396, 9.373, 9.596], [5.124, 1.172, 6.207], [5.323, 3.706, 8.545], [8.865, 1.651, 5.91], [7.66, 2.62, 6.429], [10.136, 1.412, 6.88], [8.028, 1.635, 12.349], [3.976, 0.621, 10.261], [8.237, 4.099, 6.176], [4.528, 6.225, 8.551], [0.19, 8.799, 20.086], [8.641, 9.618, 8.037], [7.549, 8.554, 5.185], [3.9, 1.208, 11.795], [3.148, 2.633, 11.83], [0.167, 6.698, 8.571], [8.772, 8.165, 7.335], [3.753, 8.69, 9.012], [3.001, 10.095, 9.426], [9.89, 0.076, 7.758], [8.12, 7.649, 11.523], [5.375, 1.394, 12.459], [0.75, 8.021, 7.775], [9.761, 7.541, 11.52], [0.412, 10.434, 11.16], [2.434, 0.303, 8.071], [7.308, 8.71, 10.593], [10.203, 2.613, 17.823], [2.326, 3.636, 10.863], [3.347, 4.485, 9.976], [5.025, 7.752, 8.595], [9.002, 6.321, 5.366], [6.444, 1.782, 10.203], [10.246, 2.674, 7.908], [9.473, 2.327, 12.076], [6.013, 2.256, 8.742], [10.247, 9.081, 11.794], [3.163, 4.462, 7.148], [10.46, 2.314, 9.497], [1.374, 4.595, 11.741], [6.798, 9.938, 11.523], [3.552, 1.296, 5.827], [1.809, 5.321, 6.845], [3.139, 0.12, 12.679], [9.44, 5.14, 6.395], [1.423, 5.681, 8.398], [2.34, 0.419, 6.461], [0.268, 4.89, 12.896], [8.935, 7.883, 5.726], [7.305, 10.165, 7.312], [1.789, 9.858, 10.493], [1.477, 2.746, 9.823], [4.047, 4.688, 8.54], [1.264, 8.144, 6.226], [5.156, 1.198, 7.845], [0.493, 4.634, 6.125], [6.152, 7.976, 9.752], [6.708, 1.066, 11.618], [9.463, 3.005, 10.566], [9.471, 5.82, 7.872], [0.996, 1.225, 6.055], [10.416, 8.448, 5.322], [10.159, 6.388, 12.593], [2.024, 6.709, 5.979], [6.22, 2.295, 5.717], [6.49, 9.203, 6.264], [7.465, 2.416, 8.033], [5.609, 8.139, 7.12], [10.306, 7.067, 10.075], [2.268, 9.375, 5.938], [10.276, 0.751, 9.911], [5.518, 10.246, 5.529], [4.373, 5.07, 23.765], [8.088, 7.871, 19.398], [6.857, 10.319, 21.997], [8.332, 3.32, 23.384], [8.327, 3.386, 17.929], [3.966, 4.874, 18.209], [0.396, 1.248, 20.084], [1.607, 3.316, 21.998], [4.375, 8.568, 23.762], [6.854, 3.32, 22.002], [9.58, 3.328, 21.797], [4.375, 1.569, 23.762], [2.851, 7.12, 19.1], [5.742, 5.07, 22.292], [4.333, 10.321, 21.805], [1.944, 2.329, 16.455], [1.807, 8.032, 16.52], [1.608, 6.816, 22.001], [1.933, 1.564, 23.812], [9.627, 1.572, 23.75], [5.8, 7.342, 17.733], [0.494, 5.067, 22.284], [4.401, 4.86, 15.268], [7.187, 8.571, 23.813], [1.932, 5.064, 23.814], [7.982, 9.303, 16.423], [6.212, 3.06, 18.285], [2.608, 10.159, 19.064], [3.573, 3.641, 16.541], [0.497, 8.565, 22.281], [4.329, 6.822, 21.806], [0.882, 4.77, 14.372], [0.482, 5.164, 20.219], [5.1, 8.708, 13.929], [7.082, 8.904, 18.123], [8.753, 4.257, 16.233], [4.818, 6.738, 19.345], [0.498, 1.566, 22.28], [7.188, 1.568, 23.812], [5.429, 1.596, 20.269], [0.305, 6.815, 18.323], [1.812, 5.297, 18.73], [4.48, 3.331, 19.649], [1.933, 8.568, 23.812], [5.707, 10.492, 17.95], [6.856, 6.819, 22.002], [1.61, 10.317, 21.995], [1.451, 8.535, 18.37], [7.672, 1.597, 16.798], [4.982, 2.246, 15.931], [9.626, 5.072, 23.758], [0.186, 3.45, 15.846], [9.628, 8.568, 23.753], [8.333, 6.818, 23.385], [4.328, 3.325, 21.807], [9.58, 6.82, 21.796], [7.186, 5.069, 23.815], [3.078, 3.315, 23.391], [8.334, 10.318, 23.382], [5.745, 1.569, 22.29], [9.583, 10.32, 21.796], [3.08, 10.316, 23.388], [5.505, 5.069, 20.195], [9.386, 0.333, 16.487], [8.348, 4.928, 19.11], [9.393, 6.442, 19.705], [3.079, 6.815, 23.391], [5.746, 8.57, 22.29], [4.464, 10.482, 19.628], [1.651, 4.733, 16.868], [2.323, 3.357, 19.374], [1.678, 1.605, 18.368], [10.261, 9.543, 15.121], [9.822, 10.361, 19.926], [8.498, 0.006, 18.837], [9.963, 1.749, 15.24], [0.16, 1.173, 12.265], [3.581, 9.483, 13.917], [5.4, 8.67, 19.985], [3.838, 1.792, 18.316], [2.2, 8.281, 13.801], [9.657, 3.669, 12.97], [2.731, 6.236, 14.699], [0.484, 10.348, 17.714], [7.281, 9.052, 14.327], [1.404, 9.112, 15.209], [5.94, 1.621, 17.217], [2.798, 10.241, 15.327], [5.234, 7.168, 15.568], [6.595, 4.543, 15.527]]}, "structure_after_r2SCAN": {"cell_angstrom": [10.5, 10.5, 29.0], "elements": "O Si O O Si Si O O O O O Si O Si O Si O O Si O O O O Si Si O Si O Si O Si O O O Si Si O O Si O O O Si O Si O Si Si Si O O O Si Si O O O Si O O O O O O O Si O O O O O O O O O Hf Hf O O O O O O O O Hf O O O O O O O Hf O O O O O O Hf Hf O O O O Hf O Hf Hf O O O Hf Hf O O O O Hf O O O Hf O Hf O O O Hf Hf Hf O Hf O Hf O Hf Hf Hf Hf O O Hf O Ge O O O Ge O O O O Ag O Ag Ge Ge O Ag Ag", "tags": "100000110010011000101101101111001010101110010001001100001110001000001010212211122222122112221212211112211111122111121221112122222222221111221111111111111111111111", "positions_angstrom": [[8.41, 9.397, 9.597], [5.124, 1.172, 6.207], [5.323, 3.706, 8.545], [8.865, 1.651, 5.91], [7.66, 2.62, 6.429], [10.136, 1.412, 6.88], [7.97, 1.678, 12.366], [3.934, 0.602, 10.268], [8.237, 4.099, 6.176], [4.528, 6.225, 8.551], [-0.096, 9.735, 20.788], [8.641, 9.618, 8.037], [7.549, 8.554, 5.185], [3.858, 1.195, 11.79], [3.176, 2.648, 11.816], [0.167, 6.698, 8.571], [8.772, 8.165, 7.335], [3.753, 8.69, 9.012], [2.976, 10.07, 9.426], [9.89, 0.076, 7.758], [8.118, 7.622, 11.462], [5.325, 1.334, 12.48], [0.75, 8.021, 7.775], [9.747, 7.53, 11.514], [0.406, 10.421, 11.157], [2.434, 0.303, 8.071], [7.311, 8.717, 10.582], [9.926, 3.489, 18.472], [2.336, 3.713, 10.942], [3.341, 4.52, 9.988], [5.025, 7.752, 8.595], [9.002, 6.321, 5.366], [6.395, 1.793, 10.218], [10.246, 2.674, 7.908], [9.43, 2.337, 12.073], [6.013, 2.256, 8.742], [10.238, 9.068, 11.788], [3.163, 4.462, 7.148], [10.446, 2.351, 9.511], [1.498, 4.632, 11.985], [6.776, 9.943, 11.484], [3.552, 1.296, 5.827], [1.809, 5.321, 6.845], [3.004, 0.14, 12.644], [9.44, 5.14, 6.395], [1.423, 5.681, 8.398], [2.34, 0.419, 6.461], [0.265, 4.919, 13.02], [8.935, 7.883, 5.726], [7.305, 10.165, 7.312], [1.767, 9.797, 10.482], [1.394, 2.91, 9.912], [4.047, 4.688, 8.54], [1.264, 8.144, 6.226], [5.156, 1.198, 7.845], [0.493, 4.634, 6.125], [6.158, 7.985, 9.733], [6.671, 1.055, 11.63], [9.371, 2.968, 10.548], [9.471, 5.82, 7.872], [0.996, 1.225, 6.055], [10.416, 8.448, 5.322], [10.155, 6.386, 12.592], [2.024, 6.709, 5.979], [6.22, 2.295, 5.717], [6.49, 9.203, 6.264], [7.465, 2.416, 8.033], [5.609, 8.139, 7.12], [10.322, 7.054, 10.077], [2.268, 9.375, 5.938], [10.374, 0.776, 9.885], [5.518, 10.246, 5.529], [4.087, 6.043, 24.461], [7.789, 8.773, 20.129], [6.571, 11.292, 22.693], [8.046, 4.293, 24.08], [8.092, 4.348, 18.528], [3.643, 5.821, 18.861], [0.085, 2.215, 20.797], [1.321, 4.289, 22.694], [4.089, 9.541, 24.457], [6.568, 4.294, 22.697], [9.294, 4.301, 22.493], [4.089, 2.542, 24.458], [2.545, 8.065, 19.781], [5.456, 6.043, 22.988], [4.046, 11.294, 22.5], [1.652, 3.153, 17.134], [1.81, 9.245, 17.241], [1.321, 7.789, 22.696], [1.647, 2.537, 24.508], [9.341, 2.545, 24.446], [5.462, 8.297, 18.468], [0.208, 6.04, 22.979], [4.001, 5.585, 15.865], [6.901, 9.544, 24.508], [1.646, 6.037, 24.509], [7.63, 10.225, 17.181], [5.959, 4.027, 18.972], [2.316, 11.168, 19.777], [3.276, 4.428, 17.245], [0.211, 9.538, 22.977], [4.043, 7.795, 22.502], [0.657, 4.99, 14.589], [0.272, 6.186, 20.883], [4.692, 9.17, 14.494], [6.756, 9.83, 18.914], [8.54, 5.109, 16.791], [4.495, 7.708, 20.076], [0.211, 2.539, 22.976], [6.902, 2.542, 24.507], [5.12, 2.576, 20.959], [0.049, 7.809, 18.91], [1.517, 6.25, 19.302], [4.202, 4.316, 20.329], [1.647, 9.541, 24.508], [5.418, 11.449, 18.682], [6.57, 7.792, 22.698], [1.324, 11.29, 22.691], [1.199, 9.514, 19.064], [7.416, 2.515, 17.507], [4.769, 3.133, 16.606], [9.34, 6.045, 24.453], [-0.067, 4.236, 16.397], [9.341, 9.541, 24.448], [8.047, 7.791, 24.081], [4.041, 4.298, 22.502], [9.294, 7.794, 22.492], [6.899, 6.042, 24.511], [2.792, 4.288, 24.086], [8.047, 11.291, 24.078], [5.458, 2.542, 22.986], [9.297, 11.293, 22.492], [2.794, 11.289, 24.084], [5.21, 6.032, 20.879], [9.089, 1.192, 17.203], [8.188, 5.898, 19.694], [9.18, 7.419, 20.359], [2.793, 7.788, 24.086], [5.459, 9.543, 22.986], [4.176, 11.459, 20.335], [1.317, 5.618, 17.428], [2.003, 4.317, 20.016], [1.344, 2.568, 19.097], [10.014, 10.347, 15.967], [9.538, 11.305, 20.617], [8.155, 0.918, 19.603], [9.661, 2.541, 15.9], [0.085, 1.148, 12.265], [3.208, 9.975, 14.234], [5.121, 9.648, 20.692], [3.572, 2.804, 18.962], [1.754, 8.892, 14.466], [9.717, 3.661, 12.96], [2.187, 6.826, 15.171], [0.122, 11.279, 18.522], [6.286, 9.845, 15.657], [1.174, 10.011, 15.793], [5.697, 2.56, 17.938], [2.485, 11.16, 15.371], [4.626, 7.71, 16.42], [6.298, 5.248, 16.059]]}, "run_times": ["melt and quench of 2 cells with the learned potential PET-MAD, 64 runs (162 atoms): 2,078 to 6,622 s each on 4 vCPUs (AMD EPYC, Intel Xeon).", "r²SCAN relaxation, 127 runs (162 atoms): 109 to 910 s each on 16 vCPUs (AMD EPYC, Intel Xeon).", "HSE06 single point, 3 runs (162 atoms): 580 to 706 s each on 16 vCPUs (AMD EPYC)."]}